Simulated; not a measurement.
{"material": "amorphous Sn₇₉Ge₁₆Ga₅ oxide", "nominal_atomic_percent": {"Ga": 1.68, "Ge": 5.38, "O": 66.39, "Sn": 26.55}, "how_its_cells_were_made": "The learned potential PET-MAD-S 1.6 cooled 6 melts of about 99 atoms (starting temperature 3200 to 3600 K) at 70 to 80 K/ps, with its pressure corrected to DFT's, to 45% of their starting temperature, and then to 300 K in a few ps. VASP, in r²SCAN+rVV10 without spin, then relaxed each glass's atoms and volume at 0 K. Springs kept the hot anions from pairing. So fast a quench leaves more disorder than a real glass has, and the composition may really crystallise or unmix.", "cells": 6, "density": {"method": "The volume that VASP's r²SCAN+rVV10 gave after the learned potential's quench.", "known_error": "It was 4% from the measured density (root mean square) in 45 oxide glasses and dense films.", "g_per_cm3": 6.18}, "thermal_conductivity": {"method": "Calculated by the harmonic theory of Allen and Feldman, in r²SCAN+rVV10 without spin, by our plane-wave PAW DFT code. That relaxed each cell's atoms again at its volume, to 0.003 eV/Å, and found its force constants by perturbation theory, at 500 eV and Γ. They were interpolated to 4×4×4 wavevectors, with the long-ranged forces of the Born charges. A mode's diffusivity sums its couplings to the others by the heat flux, and we gave that sum's delta function a Gaussian's standard deviation of 1.1 to 1.2 meV, which is four spacings of the lower half of the modes. The modes have Bose–Einstein statistics, and the structure is frozen at every temperature. Anharmonicity, the long free paths of sound waves, any electrons' heat and a film's interfaces are left out.", "known_error": "It usually reads low, and it failed its check on films. For about 55 bulk oxide glasses at room temperature, it gave a median 0.8 of the measured value, and 0.65 to 1.1 for eight in ten. About a quarter of those were measured as diffusivities, which we multiplied by our own heat capacities. For 19 oxide and nitride films the median was 0.8 too, but that range was 0.5 to 1.6, and it predicted the changes between one laboratory's films no better than assuming none. In–Zn and In–Ga–Zn oxides read 0.45 to 0.75, and no oxide of Hf or Zr could be checked. Other temperatures are nearly unchecked, and the cold values can be much lower still, as Si₃N₄'s was at 100 K.", "numerical_tests": "In tests on three to fourteen oxide cells each, other k-points, a higher cutoff or HSE06 moved the value at 300 K by under 2%. Twice the atoms moved Al₂O₃'s by 2%, and SiO₂'s by −1 ± 8%. VASP's force constants, with our own sum, agreed within 3% in two cells.", "cautions": ["Some of these results are doubtful; see the notes after them."], "at_300_k_w_per_m_k": 0.772, "its_standard_error_over_the_cells": 0.02, "by_cell_at_300_k_w_per_m_k": {"1": 0.81, "2": 0.825, "3": 0.767, "4": 0.752, "5": 0.763, "6": 0.712}, "thermal_diffusivity_at_300_k_mm2_per_s": 0.318, "by_temperature_w_per_m_k": {"100 K": 0.417, "150 K": 0.557, "200 K": 0.654, "250 K": 0.723, "300 K": 0.772, "400 K": 0.832, "500 K": 0.866, "600 K": 0.886}, "notes_on_the_results": {"cautions": ["In cell 5, some interpolated modes away from Γ are imaginary, and are left out."]}}, "minimum_thermal_conductivity": {"method": "Cahill and Pohl's formula, for comparison, with the speeds of sound from Voigt's averages of VASP's r²SCAN+rVV10 elastic constants. For those a learned potential proposed how the ions follow a strain.", "known_error": "For about 75 oxides and nitrides, the value at 300 K was a median 1.0 times the measured one, and 0.7 to 1.6 for eight in ten. Such cells' Young's moduli average about a fifth under the measured ones, so the speeds are probably a tenth low.", "longitudinal_and_transverse_speeds_km_per_s": [5.15, 2.63], "at_300_k_w_per_m_k": 0.95, "at_high_temperature_w_per_m_k": 1.1}, "thermodynamics": {"method": "Our harmonic sums over the same r²SCAN+rVV10 modes of our DFT code, at constant volume.", "known_error": "They weren't checked against measurements. They leave out anharmonicity, expansion, the glass transition and the configurational entropy.", "heat_capacity_j_per_g_k": {"100 K": 0.161, "150 K": 0.243, "200 K": 0.307, "250 K": 0.356, "300 K": 0.392, "400 K": 0.44, "500 K": 0.467, "600 K": 0.484}, "vibrational_entropy_at_300_k_j_per_k_and_mole_of_atoms": 19.3, "zero_point_energy_mev_per_atom": 70.7}, "vibrations": {"method": "Our sums over the same harmonic r²SCAN+rVV10 modes and Allen–Feldman diffusivities of our DFT code, with the cells pooled. A participation ratio is 1 where all atoms share a mode's energy equally.", "known_error": "They weren't checked against measurements. In four cells of various glasses, VASP's wavenumbers agreed within about 5 cm⁻¹ (root mean square). So small a cell describes the lowest band poorly, and overstates a localised mode's participation ratio.", "columns": ["per cent of the modes", "their mean diffusivity in mm²/s", "per cent of the conductivity at 300 K", "their mean participation ratio at Γ", "per cent of the infrared intensity at Γ, by the Born charges of every cell"], "by_wavenumber_per_cm": {"0 to 50": [1.3, 1.02, 5.7, 0.15, 0.1], "50 to 100": [6.9, 0.531, 15.4, 0.28, 0.9], "100 to 150": [9.4, 0.437, 16.9, 0.31, 1.9], "150 to 200": [9.5, 0.391, 14.8, 0.38, 4.0], "200 to 250": [9.5, 0.318, 11.6, 0.41, 5.7], "250 to 300": [8.2, 0.265, 8.0, 0.39, 7.5], "300 to 350": [6.6, 0.209, 4.8, 0.33, 8.2], "350 to 400": [5.3, 0.182, 3.1, 0.27, 7.5], "400 to 450": [5.5, 0.206, 3.5, 0.25, 9.3], "450 to 500": [6.2, 0.23, 4.0, 0.27, 10.6], "500 to 550": [6.0, 0.238, 3.6, 0.25, 10.7], "550 to 600": [5.2, 0.238, 2.9, 0.23, 9.7], "600 to 650": [4.4, 0.235, 2.2, 0.2, 6.7], "650 to 700": [4.6, 0.202, 1.8, 0.19, 5.1], "700 to 750": [4.0, 0.145, 1.0, 0.14, 3.5], "750 to 800": [3.6, 0.094, 0.5, 0.09, 3.7], "800 to 850": [2.5, 0.073, 0.2, 0.05, 2.8], "850 to 900": [0.9, 0.031, 0.0, 0.03, 1.4], "900 to 950": [0.2, 0.019, 0.0, 0.02, 0.4], "950 to 1000": [0.1, 0.002, 0.0, 0.02, 0.0]}}, "dielectric_response": {"method": "Perturbation theory in r²SCAN+rVV10 by our DFT code, on a shifted 2×2×2 mesh, with the ions' part from the harmonic modes at Γ. One soft mode can dominate that part in a cell, so these are medians over every cell.", "known_error": "These weren't themselves checked against measurements. In 356 oxide cells both constants were a median 2% above those of a method in VASP, whose static constant erred by about 25% against measured oxides. That one was 1.6 to 1.8 times too high for five of nine films with much La or Zr, and only 0.4 to 0.6 of the four highest measured constants, those of Nb₂O₅, SrTa₂O₆, LaLuO₃ and a bismuth borate.", "electronic_dielectric_constant": 4.14, "static_dielectric_constant": 14.3, "mean_born_charges_e": {"Ga": 3.03, "Ge": 3.66, "O": -2.03, "Sn": 4.13}}, "run_times": ["r²SCAN+rVV10 relaxation, perturbation theory with a field and Allen–Feldman sums in our DFT code, 6 runs (98 to 101 atoms): 601 to 640 s each on 16 vCPUs (AMD EPYC)."]}